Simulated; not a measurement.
{"formula": "BaSnS3", "space_group": "Pnma", "property": "point defect", "of": {"defect": "K on Ba's site"}, "method": {"name": "DD-RSH-CAM supercell at one k-point, with the atoms held where r²SCAN+rVV10 left them after a search in PBEsol, and corrected for its size", "program": "VASP 6.6.1, with our DFT code for the band gap and the permittivities, and pydefect 0.10.1 for the correction", "known_error": "Four deep acceptors' levels were 0.4 to 1.2 eV deeper than measured."}, "notes": ["Charges from +3 to −1 were calculated, in a supercell of 80 atoms whose images lie 11.6 Å apart. There, at one mean-value k-point, away from Γ, VASP relaxed 15 defect structures with PBEsol, and then, with r²SCAN+rVV10, the best at each charge that the defect held. A relaxation stops, often at its first step in the second functional, once it is predicted to gain under 4 meV more in the first or 8 meV in the second, and that gain is counted. One that runs out of steps may have up to 50 meV left. The size correction (after Kumagai and Oba) uses a static permittivity of 12 to 20 by axis.", "VASP then ran DD-RSH-CAM on three of the defect's structures and on the perfect cell, with the atoms held. Those are the states that were stable in r²SCAN or might become so, and the hybrid hasn't tested any other charge. The valence-band top is the perfect cell's highest level, moved by r²SCAN's step from its k-point to the true top, and the gap of 2.0 eV is DD-RSH-CAM's by our DFT code. These values leave out spin–orbit coupling, which hardly changes the ground state's gap. DD-RSH-CAM's share of exact exchange falls from 100% at short range to 15% at long range, which is the inverse of the crystal's electronic permittivity, and is half way between at 0.4 Å.", "The remaining notes are on the crystal's structure and ground state.", "The gap in r²SCAN+rVV10 is typically 20 to 30% too narrow, by our tests."], "caution": "Some of these results are doubtful; see the notes after them.", "values": {"stable_charges": null, "transition_levels": null}, "structure": {"cell": {"a": 8.533, "b": 3.933, "c": 14.56}, "sites": [["Ba", "4c", 0.0775, 0.25, 0.174], ["Sn", "4c", 0.3322, 0.25, 0.9427], ["S", "4c", 0.21, 0.25, 0.7903], ["S", "4c", 0.3387, 0.25, 0.5025], ["S", "4c", 0.4719, 0.25, 0.1011]], "relaxed_in": "r²SCAN+rVV10", "starting_structure": "a calculated one from the Materials Project"}, "ground_state": {"method": "r²SCAN+rVV10", "program": "our DFT code", "energy_above_hull_meV_per_atom": 0, "magnetic_order": "none"}, "notes_on_the_results": {"notes": ["Its levels in DD-RSH-CAM aren't settled, since at a charge of +2 a carrier has a wide orbital, which in so small a cell gains up to 0.2 eV too much by exchange with itself.", "Counting from the valence-band top, the study from r²SCAN+rVV10's energies, in HSE06's gap of 1.7 eV, has (+1/−1) unsettled at 0.28 eV.", "These further numbers aren't settled. By DD-RSH-CAM's own states, at +2, +1 and −1, (+2/+1) lies 0.27 eV above the valence-band top, and (+1/−1) lies 0.57 eV above the valence-band top. The energy of a hole in a wide orbital depends on the cell. At its one k-point, the perfect crystal's highest filled level lies 0.01 eV below the valence-band top, and the hole gains up to 0.21 eV by exchange with itself."]}, "run_times": {"this_property": ["Our DFT code, r²SCAN DFPT permittivity and Born charges with their ground state (20 atoms, 48 k-points, further k-points of its own for the field's response): 30 s on 16 vCPUs (AMD EPYC).", "Our DFT code, RPA@r²SCAN dielectric matrix at one q-point with its ground state (20 atoms, 2 k-points, 2,038 empty bands, 150 eV screening cutoff): 1.7 min on 16 vCPUs (AMD EPYC).", "Our DFT code, DD-RSH-CAM single point (20 atoms, 32 k-points): 1.9 min on 32 vCPUs (Intel Xeon).", "Our DFT code, DD-RSH-CAM's screened stand-in single point with band energies (20 atoms, 32 k-points, bands at 4 k-points): 3.8 min on 32 vCPUs (Intel Xeon).", "Our DFT code, r²SCAN single point, 2 runs (20 atoms): 16 s (20 k-points) and 21 s (84 k-points) on 4 vCPUs (AMD EPYC).", "Our DFT code, r²SCAN single point with band energies, 2 runs (20 atoms, 20 k-points): 7 s (bands at 25 k-points) and 12 s (bands at 46 k-points) on 16 vCPUs (AMD EPYC).", "Our DFT code, r²SCAN single point with band energies (20 atoms, 20 k-points, bands at 7 k-points): 9 s on 4 vCPUs (AMD EPYC).", "Our DFT code, HSE06 single point with band energies (20 atoms, 32 k-points, bands at 4 k-points): 2.7 min on 32 vCPUs (AMD EPYC).", "Our DFT code, r²SCAN single point with band energies (20 atoms, 42 k-points, bands at 4 k-points): 19 s on 4 vCPUs (AMD EPYC).", "Our DFT code, r²SCAN DFPT Γ-point phonons, permittivity and Born charges with their ground state (20 atoms, 48 k-points, further k-points of its own for the field's response): 87 s on 16 vCPUs (AMD EPYC).", "pydefect, finite-size charge corrections, 27 runs: 2 to 7 s each on 4 vCPUs (AMD EPYC), summing to 82 s.", "Its runs, timed or not, include those on the perfect crystal, and the semilocal search for the defect's structures."]}}